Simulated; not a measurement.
{"formula": "C26H22N4O6", "space_group": "P-1", "property": "spin–orbit splittings at the band edges", "method": {"name": "r²SCAN with spin–orbit coupling", "program": "dft", "known_error": "In our tests on 11 semiconductors with no atom heavier than tellurium, r²SCAN's split-off energies were typically 5% under the measured ones (in Carrier and Wei, arXiv:cond-mat/0403409), while its gaps are usually too narrow, and its spin splittings have had only one test against measurement (Sakano et al., arXiv:1205.3005)."}, "notes": ["The bands, and so the gap, were made self-consistent with spin–orbit coupling, with no atom moved.", "The crystal has an inversion, which with time reversal keeps every level twofold, so no band's spins are split.", "Coordinates of k are in the reciprocal axes of the conventional cell."], "caution": "The crystal's structure or ground state is in some doubt; see the notes after the results.", "structure": {"cell": {"a": 7.188, "b": 7.774, "c": 9.765, "alpha": 76.4, "beta": 80.74, "gamma": 85.33}, "sites": [["C", "2i", 0.0014, 0.084, 0.3561], ["C", "2i", 0.1691, 0.9448, 0.5517], ["C", "2i", 0.1715, 0.0299, 0.4087], ["C", "2i", 0.1833, 0.5185, 0.24], ["C", "2i", 0.2299, 0.2791, 0.897], ["C", "2i", 0.2377, 0.2049, 0.7803], ["C", "2i", 0.239, 0.688, 0.2306], ["C", "2i", 0.2609, 0.5425, 0.9978], ["C", "2i", 0.2671, 0.4578, 0.8764], ["C", "2i", 0.284, 0.3104, 0.6446], ["C", "2i", 0.3114, 0.7862, 0.0973], ["C", "2i", 0.3172, 0.4867, 0.6331], ["C", "2i", 0.3242, 0.7127, 0.9796], ["H", "2i", 0.0814, 0.2571, 0.1794], ["H", "2i", 0.1258, 0.4355, 0.3417], ["H", "2i", 0.1958, 0.1986, 1.0033], ["H", "2i", 0.2064, 0.0672, 0.7952], ["H", "2i", 0.2247, 0.7426, 0.3243], ["H", "2i", 0.2929, 0.2578, 0.5502], ["H", "2i", 0.3223, 0.7743, 0.6727], ["H", "2i", 0.3507, 0.5762, 0.5297], ["H", "2i", 0.358, 0.9183, 0.0871], ["H", "2i", 0.3846, 0.7843, 0.8752], ["H", "2i", 0.4428, 0.0332, 0.369], ["O", "2i", 0.0049, 0.8447, 0.7844], ["O", "2i", 0.338, 0.8907, 0.5996], ["O", "2i", 0.3356, 0.0557, 0.3159], ["N", "2i", 0.1926, 0.4476, 0.1273], ["N", "2i", 0.3099, 0.5592, 0.7449]], "relaxed_in": "r²SCAN+rVV10", "starting_structure": "a measured one from the Crystallography Open Database"}, "values": {"r²SCAN_gap_without_the_coupling_eV": 1.75, "r²SCAN_gap_with_the_coupling_eV": 1.75, "valence_top_at": "zone-boundary point k = (0, 0.5, 0.5)", "conduction_bottom_at": "zone-boundary point k = (0.5, 0.5, 0.5)", "valence_spin_splitting_meV": 0, "valence_spin_splitting_coefficient_α_eV_Å": 0, "conduction_spin_splitting_meV": 0, "conduction_spin_splitting_coefficient_α_eV_Å": 0}, "ground_state": {"method": "r²SCAN+rVV10", "program": "dft", "energy_above_hull_meV_per_atom": 231, "magnetic_order": "none"}, "notes_on_the_results": {"notes": ["Without the coupling, neither edge is a threefold level that lies clear of the other bands, so no split-off energy is given.", "The remaining notes are on the crystal's structure and ground state.", "Its volume ends 5% smaller than in the measured structure from which it began. The calculation leaves out thermal and zero-point expansion.", "In our tests on crystals of molecules, so narrow a gap in r²SCAN+rVV10 was typically 25 to 40% narrower than HSE06's, which may itself be too narrow."]}, "run_times": {"this_property": ["r²SCAN single point, 2 runs (58 atoms): 5 s (24 k-points) and 23 s (90 k-points) on 16 vCPUs.", "r²SCAN single point with band energies, 2 runs (58 atoms, 24 k-points): 16 s (bands at 108 k-points) and 24 s (bands at 45 k-points) on 16 vCPUs.", "r²SCAN+SOC single point with band energies (58 atoms, 24 k-points, with a search for the band edges over many further k-points): 43 s on 16 vCPUs (Intel Xeon).", "Together these used 30 vCPU-minutes."]}}